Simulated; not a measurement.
{"formula": "Fe(AsF3)2(AsF6)2", "space_group": "P2_1/c", "property": "electric field gradients and quadrupole couplings", "method": {"name": "r²SCAN+U+rVV10 (U = 2.5 eV on Fe)", "program": "dft", "known_error": "In our tests on 74 crystals, none a known magnet or with a U, 83 quadrupole couplings lay typically 10% from the measured ones, but small ones can be far off, and in four salts with nearly degenerate d orbitals Fe's Mössbauer splittings were mostly 1.6 to 3 times too large."}, "notes": ["The gradients are for atoms at rest. Vzz is the tensor's principal value of largest size. A coupling is the size of eQVzz/h, for the isotope's tabulated quadrupole moment Q (Stone, IAEA, INDC(NDS)-0833, 2021). A site's number counts its element's sites in the structure's order.", "The gradients are those of the magnetic state, whose order, uneven filling of the orbitals or slight distortion can give a site a gradient or an asymmetry that the structure's symmetry forbids. Where it makes a site's atoms differ, the largest is given. An NQR line leaves out the hyperfine field of that order, which would split it.", "The remaining notes are on the crystal's structure and ground state.", "In our tests on five chlorides and bromides, the gap in r²SCAN with a U was up to 1.5 eV too narrow. We have tested no fluoride, whose gap may be several eV too narrow.", "r²SCAN+U+rVV10 can choose the wrong magnetic order, or give one to a crystal that really has none."], "caution": "Some of these results are doubtful; see the notes after them.", "structure": {"cell": {"a": 7.181, "b": 12.197, "c": 9.791, "beta": 133.18}, "sites": [["Fe", "2a", 0, 0, 0], ["As", "2b", 0.5, 0, 0], ["As", "2d", 0.5, 0, 0.5], ["As", "4e", 0.0916, 0.2064, 0.5298], ["F", "4e", 0.0496, 0.7515, 0.6902], ["F", "4e", 0.0353, 0.1593, 0.0791], ["F", "4e", 0.2086, 0.0424, 0.9334], ["F", "4e", 0.2133, 0.0452, 0.4257], ["F", "4e", 0.337, 0.5431, 0.7681], ["F", "4e", 0.3284, 0.5437, 0.2741], ["F", "4e", 0.393, 0.2446, 0.6326], ["F", "4e", 0.4508, 0.6261, 0.0467], ["F", "4e", 0.5264, 0.1273, 0.9399]], "relaxed_in": "r²SCAN+U+rVV10 (U = 2.5 eV on Fe)", "starting_structure": "a calculated one from the Materials Project"}, "values": {"sites": {"Fe": {"Vzz_1e21_V_per_m2": 20.5, "asymmetry": 0.09}, "As1": {"Vzz_1e21_V_per_m2": 10.6, "asymmetry": 0.12, "Vzz_axis": "towards a neighbouring F", "isotope": "75As", "quadrupole_coupling_size_MHz": 79.5, "highest_NQR_line_MHz": 39.9}, "As2": {"Vzz_1e21_V_per_m2": 8.44, "asymmetry": 0.83, "Vzz_axis": "towards a neighbouring F", "isotope": "75As", "quadrupole_coupling_size_MHz": 63.5, "highest_NQR_line_MHz": 35.2}, "As3": {"Vzz_1e21_V_per_m2": -30.4, "asymmetry": 0.5, "Vzz_axis": "at 50° to its shortest bond (to F)", "isotope": "75As", "quadrupole_coupling_size_MHz": 229, "highest_NQR_line_MHz": 119}, "F1": {"Vzz_1e21_V_per_m2": 16.7, "asymmetry": 0.1}, "F2": {"Vzz_1e21_V_per_m2": 15.6, "asymmetry": 0.15}, "F3": {"Vzz_1e21_V_per_m2": 18.2, "asymmetry": 0.19}, "F4": {"Vzz_1e21_V_per_m2": 19.9, "asymmetry": 0.13}, "F5": {"Vzz_1e21_V_per_m2": 18.5, "asymmetry": 0.19}, "F6": {"Vzz_1e21_V_per_m2": 20.9, "asymmetry": 0.05}, "F7": {"Vzz_1e21_V_per_m2": 16.8, "asymmetry": 0.09}, "F8": {"Vzz_1e21_V_per_m2": 21.6, "asymmetry": 0.03}, "F9": {"Vzz_1e21_V_per_m2": 20.8, "asymmetry": 0.09}}}, "ground_state": {"method": "r²SCAN+U+rVV10", "program": "dft", "energy_above_hull_meV_per_atom": 4, "magnetic_order": "ferromagnetic", "kind_of_order_is_decided_in_this_method": false}, "notes_on_the_results": {"notes": ["By Löwdin's projections, As1's p orbital along the axis of Vzz holds 0.56 electrons, and the two across it 0.56 each on average; As2's p orbital along the axis of Vzz holds 0.56 electrons, and the two across it 0.56 each on average; As3's p orbital along the axis of Vzz holds 0.80 electrons, and the two across it 0.45 each on average. These counts move charge from anions to cations, so they compare only between sites with like neighbours, and to about 0.03 electron. In our tests such counts followed large changes of a gradient, but not always those of about 10%.", "Where the asymmetry is near 1, Vzz's sign and axis say little.", "The remaining notes are on the crystal's structure and ground state.", "The magnetic order is undecided, since the lowest states are too close to rank with confidence. The spins lie 7.2 Å or more apart and hardly couple, so they would be paramagnetic at all but the lowest temperatures.", "The gap depends on the order: in r²SCAN+U+rVV10 and on the same k-points, another state, with opposed spins and no net moment, has a gap that is 0.07 eV wider.", "The electrons with a U may settle in several states, and this is the lowest that a search found in this cell."]}, "run_times": {"this_property": ["r²SCAN+U+rVV10 single point with electric field gradients (46 atoms, 72 k-points, spin-polarised): 4.7 min on 16 vCPUs (Intel Xeon).", "r²SCAN+U+rVV10 single point (46 atoms, 72 k-points, spin-polarised): 2.5 min on 16 vCPUs (AMD EPYC).", "Together these used 1.9 vCPU-hours."]}}